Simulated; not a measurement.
{"formula": "Zr4FeRh", "space_group": "P4/mcc", "property": "relaxed structure and formation energy", "method": {"name": "r²SCAN", "program": "dft", "known_error": "On magnetic metals in our tests, it missed measured formation enthalpies by 0.08 eV per atom and volumes by 2% on average. Its competing phases and elements may have used any of our builds. Put on one zero, their energies agreed within 0.13 meV per atom in nine of ten, but about one magnetic run in fifty ended in another state."}, "notes": ["A learned potential took the relaxation's first steps, and DFT finished it. No distortion of lower symmetry was looked for, except any that an order of spins or orbitals brings, so the crystal may be unstable against one.", "The hull is built from a list of measured and predicted phases of these elements, in the same method. Most of those were relaxed by a learned potential and then loosely by DFT, which in a few left the potential's cell as it was.", "In our tests the cohesive energies of 22 transition metals missed by 0.4 eV per atom on average, and a compound carries its elements' errors in proportion.", "The states at the Fermi level are averaged over about 0.1 eV.", "The formation energy is relative to ω-Zr (lower in r²SCAN than its usual form), ferromagnetic bcc Fe and fcc Rh.", "Our list of phases has no other structure of this formula, so none was compared.", "r²SCAN puts the magnetic metals Cr, Fe and Co too low in energy beside many of their compounds, so one that has been made can seem unstable, most of all where that element is among its competing phases. In our tests, the formation energies of CoSb, Co₂P, Zr₂Co, HfCo₂, FeGe, FeSi and Cr₃Si lay about 0.1 to 0.2 eV per atom above measured ones, but those of Pt's alloys with Cr or Fe (CrPt₃, FePt, FePt₃ and Fe₃Pt) lay about as far below.", "r²SCAN can give a metal moments that are too large, or that the real one lacks, and can choose the wrong order."], "values": {"formation_energy_eV_per_atom": -0.292, "energy_above_hull_meV_per_atom": 53, "cohesive_energy_eV_per_atom": 5.77, "band_gap_eV": 0.0, "states_at_fermi_level_per_eV_per_atom": 0.9, "unenhanced_sommerfeld_coefficient_mJ_per_K2_per_mol_of_atoms": 2.11, "density_g_per_cm3": 7.44, "volume_Å3_per_atom": 19.49, "magnetic_order": "antiferromagnetic", "kind_of_order_is_decided_in_this_method": true, "net_moment_μB_per_formula_unit": 0.0, "dimensions_of_bonding": 3, "is_polar": false, "nearest_neighbours_Å": {"Zr–Fe": 2.71, "Zr–Rh": 2.81}, "neighbours": {"Zr": "2 Fe at 2.71 Å, 2 Rh at 2.81 Å and 11 Zr at 3.16 to 3.68 Å", "Fe": "8 Zr at 2.71 Å and 2 Fe at 2.87 Å", "Rh": "8 Zr at 2.81 Å and 2 Rh at 2.87 Å"}, "lowest_mixture_of_other_formulas": [{"formula": "Zr7Rh3", "space_group": "P6_3mc", "share_of_atoms": 0.556, "formation_energy_eV_per_atom": -0.532, "structure_is_from": "Alexandria"}, {"formula": "ZrFe2", "space_group": "Fd-3m", "share_of_atoms": 0.25, "formation_energy_eV_per_atom": -0.199, "structure_is_from": "the Materials Project"}, {"formula": "Zr", "share_of_atoms": 0.194}], "energy_above_that_mixture_meV_per_atom": 53}, "structure": {"cell": {"a": 6.388, "c": 5.731}, "sites": [["Zr", "8m", 0.1687, 0.3189, 0], ["Fe", "2a", 0, 0, 0.25], ["Rh", "2c", 0.5, 0.5, 0.25]], "relaxed_in": "r²SCAN", "before_relaxation": {"source": "a calculated one from the Alexandria database", "space_group": "P4/mcc", "cell": {"a": 6.389, "c": 5.748}, "sites": [["Zr", "8m", 0.1662, 0.3166, 0], ["Fe", "2a", 0, 0, 0.25], ["Rh", "2c", 0.5, 0.5, 0.25]]}}, "notes_on_the_results": {"notes": ["The relaxed crystal is itself among the listed phases, one from Alexandria."]}, "run_times": {"relaxation_and_ground_state": ["The learned potential PET-OMat, first guess at the structure, which DFT may not use (12 atoms): 11 s on 4 vCPUs (AMD EPYC).", "r²SCAN single point, 15 runs (12 atoms): from 16 s (180 k-points, light settings) to 51 s (180 k-points, spin-polarised, light settings) on 4 vCPUs (AMD EPYC), summing to 7.6 min.", "r²SCAN single point, 18 runs (spin-polarised): from 17 s (12 atoms, 384 k-points) to 75 s (48 atoms, 64 k-points, light settings) on 16 vCPUs (AMD EPYC), summing to 8.8 min.", "r²SCAN relaxation, 4 runs: from 12 s (12 atoms, 160 k-points, 8 steps) to 73 s (24 atoms, 80 k-points, spin-polarised, 6 steps) on 16 vCPUs (AMD EPYC), summing to 3.2 min.", "r²SCAN single point with band energies (24 atoms, 192 k-points, bands at 58 k-points, spin-polarised): 86 s on 16 vCPUs (AMD EPYC).", "Together these used 4.1 vCPU-hours."]}}